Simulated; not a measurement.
{"formula": "C18H48GeSi4", "space_group": "R3", "property": "electric field gradients and quadrupole couplings", "method": {"name": "r²SCAN+rVV10", "program": "dft", "known_error": "In our tests on 74 crystals, 83 quadrupole couplings of various elements lay typically 10% from the measured ones, and within 25% four times in five, though small ones can be far off."}, "notes": ["The gradients are for atoms at rest. Vzz is the tensor's principal value of largest size. A coupling is the size of eQVzz/h, for the isotope's tabulated quadrupole moment Q (Stone, IAEA, INDC(NDS)-0833, 2021). A site's number counts its element's sites in the structure's order.", "Our tests had no ²H. Where water or a CH₃, NH₃ or NH₄ group turns, a measured coupling is an average, and can be far smaller.", "The remaining notes are on the crystal's structure and ground state.", "In a crystal of molecules, the gap in r²SCAN+rVV10 was typically 35 to 45% narrower than by G₀W₀ in our tests."], "values": {"sites": {"Ge": {"Vzz_1e21_V_per_m2": 3.61, "asymmetry": 0.0, "Vzz_axis": "along c", "isotope": "73Ge", "quadrupole_coupling_size_MHz": 17.1, "highest_NQR_line_MHz": 2.86}, "Si1": {"Vzz_1e21_V_per_m2": 0.72, "asymmetry": 0.0}, "Si2": {"Vzz_1e21_V_per_m2": 0.86, "asymmetry": 0.14}, "C1": {"Vzz_1e21_V_per_m2": -0.53, "asymmetry": 0.47}, "C2": {"Vzz_1e21_V_per_m2": -0.98, "asymmetry": 0.22}, "C3": {"Vzz_1e21_V_per_m2": -1.06, "asymmetry": 0.09}, "C4": {"Vzz_1e21_V_per_m2": 0.51, "asymmetry": 0.23}, "C5": {"Vzz_1e21_V_per_m2": -1.03, "asymmetry": 0.02}, "C6": {"Vzz_1e21_V_per_m2": 0.5, "asymmetry": 0.34}, "H1": {"Vzz_1e21_V_per_m2": 2.8, "asymmetry": 0.03, "isotope": "2H", "quadrupole_coupling_size_MHz": 0.193, "highest_NQR_line_MHz": 0.146}, "H2": {"Vzz_1e21_V_per_m2": 2.83, "asymmetry": 0.03, "isotope": "2H", "quadrupole_coupling_size_MHz": 0.195, "highest_NQR_line_MHz": 0.148}, "H3": {"Vzz_1e21_V_per_m2": 2.88, "asymmetry": 0.03, "isotope": "2H", "quadrupole_coupling_size_MHz": 0.199, "highest_NQR_line_MHz": 0.151}, "H4": {"Vzz_1e21_V_per_m2": 2.83, "asymmetry": 0.03, "isotope": "2H", "quadrupole_coupling_size_MHz": 0.196, "highest_NQR_line_MHz": 0.148}, "H5": {"Vzz_1e21_V_per_m2": 2.87, "asymmetry": 0.03, "isotope": "2H", "quadrupole_coupling_size_MHz": 0.198, "highest_NQR_line_MHz": 0.15}, "H6": {"Vzz_1e21_V_per_m2": 2.83, "asymmetry": 0.02, "isotope": "2H", "quadrupole_coupling_size_MHz": 0.196, "highest_NQR_line_MHz": 0.148}, "H7": {"Vzz_1e21_V_per_m2": 2.9, "asymmetry": 0.03, "isotope": "2H", "quadrupole_coupling_size_MHz": 0.2, "highest_NQR_line_MHz": 0.152}, "H8": {"Vzz_1e21_V_per_m2": 2.85, "asymmetry": 0.03, "isotope": "2H", "quadrupole_coupling_size_MHz": 0.197, "highest_NQR_line_MHz": 0.149}, "H9": {"Vzz_1e21_V_per_m2": 2.76, "asymmetry": 0.02, "isotope": "2H", "quadrupole_coupling_size_MHz": 0.19, "highest_NQR_line_MHz": 0.144}, "H10": {"Vzz_1e21_V_per_m2": 2.74, "asymmetry": 0.04, "isotope": "2H", "quadrupole_coupling_size_MHz": 0.189, "highest_NQR_line_MHz": 0.144}, "H11": {"Vzz_1e21_V_per_m2": 2.88, "asymmetry": 0.03, "isotope": "2H", "quadrupole_coupling_size_MHz": 0.199, "highest_NQR_line_MHz": 0.15}, "H12": {"Vzz_1e21_V_per_m2": 2.74, "asymmetry": 0.02, "isotope": "2H", "quadrupole_coupling_size_MHz": 0.19, "highest_NQR_line_MHz": 0.143}, "H13": {"Vzz_1e21_V_per_m2": 2.87, "asymmetry": 0.04, "isotope": "2H", "quadrupole_coupling_size_MHz": 0.199, "highest_NQR_line_MHz": 0.151}, "H14": {"Vzz_1e21_V_per_m2": 2.86, "asymmetry": 0.03, "isotope": "2H", "quadrupole_coupling_size_MHz": 0.198, "highest_NQR_line_MHz": 0.15}, "H15": {"Vzz_1e21_V_per_m2": 2.82, "asymmetry": 0.02, "isotope": "2H", "quadrupole_coupling_size_MHz": 0.195, "highest_NQR_line_MHz": 0.147}, "H16": {"Vzz_1e21_V_per_m2": 2.78, "asymmetry": 0.03, "isotope": "2H", "quadrupole_coupling_size_MHz": 0.192, "highest_NQR_line_MHz": 0.146}}}, "structure": {"cell": {"a": 14.268, "c": 10.678}, "sites": [["Ge", "3a", 0, 0, -0.0027], ["Si", "3a", 0, 0, 0.2229], ["Si", "9b", 0.0598, 0.8864, 0.3083], ["C", "9b", 0.0229, 0.1422, 0.9378], ["C", "9b", 0.0281, 0.8661, 0.4805], ["C", "9b", 0.0515, 0.2622, 0.2898], ["C", "9b", 0.055, 0.1662, 0.8002], ["C", "9b", 0.0856, 0.6717, 0.9036], ["C", "9b", 0.1833, 0.4387, 0.6316], ["H", "9b", -0.0062, 0.1051, 0.7386], ["H", "9b", -0.008, 0.4299, 0.999], ["H", "9b", 0.0147, 0.7483, 0.138], ["H", "9b", 0.0088, 0.642, 0.9535], ["H", "9b", 0.0401, 0.2753, 0.1915], ["H", "9b", 0.0385, 0.8681, 0.7794], ["H", "9b", 0.0554, 0.9422, 0.53], ["H", "9b", 0.0689, 0.8261, 0.5223], ["H", "9b", 0.0635, 0.2443, 0.7737], ["H", "9b", 0.0896, 0.2028, 0.9951], ["H", "9b", 0.1057, 0.4118, 1.0028], ["H", "9b", 0.1045, 0.3715, 0.6028], ["H", "9b", 0.1309, 0.7598, 0.9125], ["H", "9b", 0.1854, 0.1267, 0.4972], ["H", "9b", 0.194, 0.4287, 0.7309], ["H", "9b", 0.185, 0.7547, 0.5807]], "relaxed_in": "r²SCAN+rVV10", "starting_structure": "a measured one from the Crystallography Open Database"}, "ground_state": {"method": "r²SCAN+rVV10", "program": "dft", "energy_above_hull_meV_per_atom": 71, "magnetic_order": "none"}, "notes_on_the_results": {"notes": ["By Löwdin's projections, Ge's p orbital along the axis of Vzz holds 0.82 electrons, and the two across it 0.71 each on average. These counts move charge from anions to cations, so they compare only between sites with like neighbours, and to about 0.03 electron. In our tests an imbalance of under 0.2 electron followed the gradient poorly."]}, "run_times": {"this_property": ["r²SCAN+rVV10 single point with electric field gradients (71 atoms, 80 k-points): 21 s on 16 vCPUs (AMD EPYC).", "r²SCAN+rVV10 single point (71 atoms, 80 k-points): 29 s on 16 vCPUs (AMD EPYC).", "Together these used 13 vCPU-minutes."]}}